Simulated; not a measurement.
{"formula": "Cs2CdPdF6", "space_group": "I4/mmm", "property": "refractive index and optical absorption", "method": {"name": "r²SCAN by independent particles, moved to HSE06's gap, without excitons, local fields, phonons or spin–orbit coupling", "program": "dft", "known_error": "In our tests on 54 crystals with direct gaps over 1.2 eV, it missed the refractive index measured below the gap by 3% on average, while Abbe numbers were about a quarter too high, and absorption near the edge was often only half the measured."}, "notes": ["If this gap lies between the filled and the empty d levels of Pd, excitations within that shell can absorb light far below it.", "The onsets share the error of HSE06's gap. We have no test on such crystals, and in our tests on nine compounds of Pd, Pt or Ir without moments, none an oxide, fluoride or chloride, HSE06 missed the measured gap by 0.3 eV on average, either way.", "Coordinates of k are in the reciprocal axes of the conventional cell.", "The remaining notes are on the crystal's structure and ground state.", "In our tests on compounds of Rh, Ir, Pd, Pt or Au with oxygen or a halogen, the gap in r²SCAN was typically 30 to 50% narrower than HSE06's, which may itself be too wide."], "caution": "Some of these results are doubtful; see the notes after them.", "values": {"refractive_index_at_long_wavelengths": 1.62, "electronic_permittivity": 2.63, "refractive_index_at_589_nm": 1.65, "refractive_index_at_589_nm_by_polarisation": {"across c": 1.67, "along c": 1.61}, "birefringence_at_long_wavelengths": 0.056, "birefringence_at_589_nm": 0.058, "abbe_number": 30, "onset_of_direct_absorption_at_1_per_μm_eV": 3.43, "onset_above_band_gap_eV": 0.18, "onset_of_direct_absorption_at_10_per_μm_eV": 5.64, "direct_absorption_at_589_nm_per_μm": 0, "efficiency_of_an_ideal_solar_cell_0.5_μm_thick_by_direct_absorption_percent": 1.4}, "structure": {"cell": {"a": 6.051, "c": 10.178}, "sites": [["Cs", "4d", 0, 0.5, 0.25], ["Cd", "2a", 0, 0, 0], ["Pd", "2b", 0, 0, 0.5], ["F", "4e", 0, 0, 0.2063], ["F", "8h", 0.2678, 0.2678, 0]], "relaxed_in": "r²SCAN", "starting_structure": "a calculated one from the Alexandria database"}, "ground_state": {"method": "r²SCAN", "program": "dft", "energy_above_hull_meV_per_atom": 42, "magnetic_order": "none"}, "notes_on_the_results": {"notes": ["Every transition is moved up by 1.78 eV, which makes the least direct gap 3.43 eV, as in HSE06. The band gap in HSE06 is 3.25 eV, and without phonons nothing is absorbed between the two.", "The transition across r²SCAN's least direct gap, at the zone-boundary point k = (0.5, 0.5, 0.5), is weak: its Kane energy 2|p|²/m is 0.12 eV, as a mean over polarisations (0.00 across c and 0.37 along c). No transition at that point up to 3.0 eV higher has a mean Kane energy of 1 eV.", "The polarisations' onsets lie close together: their spread, from where one reaches 1 per μm to where all do, is 0.07 eV.", "Up to 10 eV, the mean ε₂, smoothed by 0.1 eV, has 6 peaks, of which the lowest in energy and the most prominent are 0.62 at 3.6 eV, 2.4 at 5.8 eV, 1.4 at 6.9 eV and 1.8 at 7.4 eV.", "The shift exceeds the gap that it corrects, so the strength of the absorption near the edge is uncertain."]}, "run_times": {"this_property": ["HSE06 single point with band energies (10 atoms, 75 k-points, bands at 4 k-points): 24 s on 16 vCPUs (Intel Xeon).", "r²SCAN single point with independent-particle optics (10 atoms, 5×5×5 k-mesh, 92 bands, k·p interpolation between the k-points): 62 s on 4 vCPUs (Intel Xeon).", "r²SCAN single point with independent-particle optics (10 atoms, 5×5×5 k-mesh, 1 k-point for the optics, 22 empty bands): 14 s on 4 vCPUs (Intel Xeon).", "Together these used 11 vCPU-minutes."]}}